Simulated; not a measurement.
{"formula": "BaSn2Sb2", "space_group": "R-3m", "property": "surface energy and work function", "of": {"face": "(1 0 -1 1)", "termination": "half a plane of Ba, with Sn at 0.79 Å beneath it as cut"}, "method": {"name": "r²SCAN+rVV10 on a slab", "program": "dft", "known_error": "In our r²SCAN tests, work functions were 0.2 eV too low on average and up to 0.7 (37 faces of 16 crystals), and five elements' mean surface energies within 21% of measurement; compounds' are untested."}, "notes": ["The surface stress is rough: in our test on one face of a metal, it went from 0.8 to 1.9 N/m with the mesh and the thickness.", "The cut leaves half of one plane on each side, and a face that ends in a whole plane can have very different values.", "The cut breaks 6.9 Ba–Sb (3.47 Å), 4.6 Sn–Sb (2.98 Å) and 4.6 Sn–Sn (3.38 Å) bonds per nm², for the two new faces together.", "The slab is bare and stoichiometric. A learned potential (PET-OMat) chose its cut and starting positions, from which r²SCAN+rVV10 relaxed it. A reconstruction may have been missed, and no other thickness was tried.", "The values leave out spin–orbit coupling."], "caution": "Some of these results are doubtful; see the notes after them.", "values": {"surface_energy_J_per_m2": 0.61, "work_function_eV": null, "tensile_surface_stress_averaged_over_directions_N_per_m": 0.4, "outer_atoms_move_out_from_slab_middle_A": {"Ba": -0.14}}, "structure": {"cell": {"a": 4.543, "c": 28.49}, "sites": [["Ba", "3a", 0, 0, 0], ["Sn", "6c", 0, 0, 0.204], ["Sb", "6c", 0, 0, 0.4131]], "relaxed_in": "r²SCAN+rVV10", "starting_structure": "a calculated one from the Alexandria database", "slab": {"atoms": 40, "thickness_A": 15.6, "surface_cell": {"a": 9.09, "b": 9.85, "gamma": 103.3}}}, "ground_state": {"method": "r²SCAN+rVV10", "program": "dft", "energy_above_hull_meV_per_atom": 2, "magnetic_order": "none"}, "notes_on_the_results": {"notes": ["The crystal has next to no gap, but the slab has one of 0.41 eV, and its Fermi level is taken at the middle of that. So its levels are unreliable, and aren't given as values.", "The remaining notes are on the crystal's structure and ground state.", "The ground state's bands, in r²SCAN+rVV10, touch or overlap only slightly, and that functional can close a real gap."]}, "run_times": {"this_property": ["The learned potential PET-OMat, first guess at the structure, which DFT may not use (5 atoms): 10 s on 4 vCPUs (Intel Xeon).", "The learned potential PET-OMat, screening and relaxations of candidate slabs, 3 runs (at most 112 atoms): from 23 s (1 face) to 2.2 min (14 faces) on 16 vCPUs (AMD EPYC), summing to 3.2 min.", "r²SCAN+rVV10 relaxation in a fixed cell, 3 runs (cell with vacuum): from 7 s (10 atoms, 64 k-points, 4 steps) to 2.1 min (40 atoms, 16 k-points, 7 steps) on 16 vCPUs, summing to 3.4 min.", "r²SCAN+rVV10 single point, 5 runs: from 10 s (10 atoms, 144 k-points, cell with vacuum) to 2.0 min (40 atoms, 36 k-points, cell with vacuum) on 16 vCPUs, summing to 4.3 min.", "r²SCAN+rVV10 single point (5 atoms, 1,008 k-points): 45 s on 4 vCPUs (Intel Xeon).", "r²SCAN+rVV10 single point with band energies, 3 runs (cell with vacuum): from 10 s (10 atoms, 144 k-points, bands at 12 k-points) to 1.8 min (20 atoms, 72 k-points, bands at 18 k-points) on 16 vCPUs, summing to 3.2 min.", "Together these used 3.8 vCPU-hours.", "These runs were for 3 cuts of its faces together."]}}